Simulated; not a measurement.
{"material": "amorphous SiO₂/largely crystalline HfO₂ with an oxide layer of 75% La and 25% Ac", "family": "dipole layers between amorphous silica and largely crystalline hafnia", "design": {"dopant": "Ac", "codopant": "La", "share": 75}, "added_cations_1e14_per_cm2": {"Ac": 1.81, "La": 5.44}, "method": "Learned potentials made this structure. NEP89 quenched the two films, and PET-MAD relaxed them, and then, with every mass set to 25 u, melted the middle of the stack at 5000 K, held it at 3200 K for 4.5 ps, cooled it to 1400 K in 9 ps and then to 100 K, and relaxed it. r²SCAN at 500 eV (PAW, Γ point, dipole correction) then relaxed it for up to 12 steps, towards 0.12 eV/Å. Atoms tagged 0 stayed where the potentials put them, and those tagged 2 moved as one body. The undoped stacks' and crystalline oxides' values were calculated beforehand in the DFT code, with the same PAW files. A threshold shift is the vacuum step of a blank, which is the same stack with a layer of HfO₂, less this stack's.", "check_against_measurements": "This method missed its check: for six elements, differences between mean shifts were 0.32 V off, where 0.25 was allowed and predicting no change gives 0.44. That supports a large change's direction, and not its size. The other quantities are unchecked. No measured shift was compared for Ac.", "limits": "There is no silicon channel, gate metal or fixed charge, and the layer was put at the interface by hand. The potentials have no explicit long-range electrostatics. PET-MAD's energies favour large dipoles more than r²SCAN's do, so it probably exaggerates differences between layers. The slab's free faces can set its gap. The melt's height is fixed by an assumed volume for each oxide, which the added thickness mostly repeats.", "note": "This is one small glass. Its step scatters from glass to glass by 0.6 to 1.2 V, depending on the layer, so only the mean of many is a prediction. A state's shares are as the DFT code divides it among the atoms, and another division would give other shares.", "zero_of_the_shifts": "The blank only adds HfO₂ to HfO₂, which should shift nothing, yet its vacuum step lies 0.26 ± 0.05 V from that of the stack with no layer, for an unknown cause. So the zero of these shifts is unsure by about that much, and those from the blank were mostly more negative than the measured ones.", "threshold_shift_of_all_cells_V": {"mean": -0.598, "standard_error": 0.068, "cells": 128, "mean_from_the_stack_with_no_layer": -0.333}, "r2SCAN": {"vacuum_step_hafnia_less_silica_eV": -2.087, "slab_gap_eV": 4.05, "highest_filled_state_shares": {"Si": 0.01, "O": 0.91, "Hf": 0.02, "La": 0.03, "Ac": 0.03}, "lowest_empty_state_shares": {"Si": 0.0, "O": 0.4, "Hf": 0.59, "La": 0.01, "Ac": 0.0}, "threshold_shift_V": 0.292, "largest_force_left_eV_per_angstrom": 0.304, "dopants": {"Ac": {"effective_coordination_number": 6.34, "oxygen_bond_angstrom": 2.598, "share_of_its_oxygens_on_Si": 0.62, "share_of_its_oxygens_on_Hf": 0.46}, "La": {"effective_coordination_number": 5.62, "oxygen_bond_angstrom": 2.438, "share_of_its_oxygens_on_Si": 0.47, "share_of_its_oxygens_on_Hf": 0.72}}, "Si_O_Si_bridges": 38, "oxygens_on_one_Si": 20, "O_O_bonds": 0}, "structure_from_the_learned_potentials": {"cell_angstrom": [10.5, 10.5, 29.0], "elements": "Si O O Si O O Si O O O O O O O O O O O Si Si O Si O O O O Si Si O O Si O O Si Si O Si O Si Si O O O O Si Si O O O O O O O Si Si O O O Si Si Si O O Si O O O Si O O O Si O O O O Hf O O O O Hf O O O O Hf O O O O O O Hf O Hf O O Hf O O O O Hf Hf Hf Hf Hf O Hf Hf Hf Hf O Hf Hf Hf O Hf O O O O Hf O Hf O O O O O O O O O O Hf O O Hf O Hf O O La Ac O La O O La O O La O La O O O Ac O O O La", "tags": "00100110100011011001000010011011101100100111100001101101110010010111010111121121111211222212122221221222112121112122112211122111221212221122211211111111111111111111", "positions_angstrom": [[9.808, 4.388, 5.986], [6.827, 3.411, 7.78], [8.529, 5.708, 11.603], [0.954, 9.727, 6.434], [6.502, 7.398, 5.438], [4.896, 6.813, 9.879], [2.972, 4.49, 9.144], [2.878, 5.903, 8.342], [8.636, 7.564, 9.778], [0.759, 0.532, 5.448], [5.803, 4.938, 5.99], [9.678, 7.114, 7.441], [5.139, 0.167, 17.526], [6.879, 2.825, 12.179], [9.866, 4.404, 7.601], [3.079, 8.421, 9.058], [9.213, 9.484, 12.078], [4.779, 7.23, 7.275], [6.358, 0.833, 6.422], [8.765, 0.26, 11.182], [8.28, 4.0, 5.592], [10.03, 7.358, 5.878], [0.396, 3.266, 5.493], [7.738, 0.859, 7.32], [6.323, 4.533, 10.103], [0.888, 8.255, 5.752], [6.811, 3.658, 6.183], [9.565, 6.566, 10.685], [4.568, 9.19, 10.992], [4.859, 0.7, 7.138], [0.071, 4.229, 9.026], [6.104, 7.213, 12.159], [7.145, 0.287, 11.5], [3.263, 0.778, 7.572], [5.843, 3.41, 9.067], [2.952, 4.726, 10.77], [3.914, 7.117, 8.618], [10.159, 9.804, 7.456], [6.13, 1.607, 11.418], [6.037, 6.415, 6.633], [4.265, 3.652, 8.599], [1.405, 2.16, 11.738], [5.934, 1.973, 9.841], [1.595, 3.737, 8.807], [3.303, 5.395, 12.228], [0.844, 1.93, 6.298], [7.196, 6.24, 7.791], [6.655, 10.052, 5.44], [10.175, 5.834, 5.312], [2.037, 9.742, 11.161], [9.934, 3.225, 10.139], [2.39, 1.992, 6.861], [3.463, 7.023, 12.094], [3.219, 9.681, 10.096], [7.415, 8.677, 5.835], [0.028, 7.091, 11.893], [9.413, 1.504, 12.017], [3.315, 0.562, 9.21], [9.21, 0.554, 7.967], [8.287, 7.394, 8.21], [1.804, 1.588, 15.936], [6.299, 2.237, 5.577], [8.869, 8.301, 5.19], [4.799, 7.607, 11.291], [10.222, 1.77, 7.498], [3.298, 7.362, 15.805], [4.789, 1.24, 12.203], [4.891, 7.23, 16.073], [7.6, 8.695, 7.477], [9.058, 0.363, 9.593], [2.43, 9.941, 7.102], [10.424, 2.738, 11.617], [5.692, 5.247, 19.966], [3.878, 4.437, 17.512], [2.846, 5.915, 19.994], [6.212, 9.19, 23.798], [6.658, 4.817, 12.01], [8.38, 7.052, 14.216], [2.714, 9.193, 23.8], [9.771, 5.022, 15.337], [9.591, 0.043, 20.249], [9.77, 5.741, 13.428], [9.82, 5.203, 20.136], [4.458, 6.787, 21.796], [9.748, 2.423, 19.116], [8.002, 10.212, 18.304], [4.456, 2.79, 23.372], [9.71, 6.751, 23.757], [0.96, 9.512, 21.987], [2.71, 3.938, 23.81], [4.704, 4.643, 12.612], [6.208, 1.497, 23.743], [5.53, 5.992, 15.241], [2.71, 0.127, 22.267], [0.952, 1.542, 21.787], [6.212, 0.128, 22.27], [4.456, 1.537, 21.786], [1.962, 0.23, 15.016], [9.711, 0.132, 22.273], [9.712, 9.195, 23.805], [6.652, 7.893, 19.696], [4.461, 9.51, 21.981], [7.96, 1.541, 21.791], [4.462, 8.044, 23.377], [1.094, 1.736, 19.516], [8.101, 1.444, 19.6], [0.958, 2.79, 23.377], [3.866, 4.101, 19.4], [6.205, 3.938, 23.8], [0.752, 6.379, 19.571], [8.346, 8.878, 19.868], [7.456, 5.616, 15.511], [7.963, 8.044, 23.377], [6.378, 0.185, 20.224], [6.208, 5.378, 22.276], [2.709, 5.379, 22.282], [4.822, 7.208, 19.603], [0.514, 7.164, 14.566], [0.961, 8.046, 23.382], [9.708, 1.499, 23.748], [5.737, 8.583, 15.578], [3.13, 2.519, 15.535], [0.544, 2.518, 15.549], [9.71, 5.381, 22.283], [7.964, 6.79, 21.795], [9.787, 7.62, 16.156], [1.782, 1.182, 17.539], [4.424, 2.235, 18.993], [7.961, 4.264, 21.99], [7.964, 9.512, 21.985], [2.575, 0.412, 20.148], [2.71, 6.751, 23.753], [8.503, 9.19, 15.551], [2.706, 1.496, 23.738], [0.959, 4.265, 21.995], [6.213, 6.748, 23.748], [6.926, 9.966, 16.616], [8.22, 6.646, 17.091], [4.456, 4.261, 21.985], [7.958, 2.792, 23.377], [9.708, 3.941, 23.809], [4.512, 0.305, 19.479], [3.794, 8.853, 19.143], [0.956, 6.792, 21.799], [2.485, 9.235, 17.08], [0.982, 9.083, 13.035], [7.766, 4.607, 13.777], [8.86, 2.707, 14.785], [0.38, 8.971, 16.963], [0.006, 5.691, 9.726], [5.358, 2.571, 16.845], [7.388, 3.89, 16.441], [10.158, 3.813, 12.809], [7.248, 8.869, 13.427], [6.989, 2.836, 18.826], [3.138, 2.431, 13.046], [5.133, 6.961, 17.646], [2.272, 4.928, 13.371], [0.776, 6.317, 17.587], [1.962, 5.075, 15.889], [1.991, 3.416, 19.585], [7.008, 1.108, 15.591], [9.911, 7.835, 19.521], [7.851, 4.958, 18.886]]}, "structure_after_r2SCAN": {"cell_angstrom": [10.5, 10.5, 29.0], "elements": "Si O O Si O O Si O O O O O O O O O O O Si Si O Si O O O O Si Si O O Si O O Si Si O Si O Si Si O O O O Si Si O O O O O O O Si Si O O O Si Si Si O O Si O O O Si O O O Si O O O O Hf O O O O Hf O O O O Hf O O O O O O Hf O Hf O O Hf O O O O Hf Hf Hf Hf Hf O Hf Hf Hf Hf O Hf Hf Hf O Hf O O O O Hf O Hf O O O O O O O O O O Hf O O Hf O Hf O O La Ac O La O O La O O La O La O O O Ac O O O La", "tags": "00100110100011011001000010011011101100100111100001101101110010010111010111121121111211222212122221221222112121112122112211122111221212221122211211111111111111111111", "positions_angstrom": [[9.808, 4.388, 5.986], [6.827, 3.411, 7.78], [8.497, 5.791, 11.493], [0.954, 9.727, 6.434], [6.502, 7.398, 5.438], [4.916, 6.816, 9.856], [2.969, 4.489, 9.141], [2.878, 5.903, 8.342], [8.666, 7.64, 9.751], [0.759, 0.532, 5.448], [5.803, 4.938, 5.99], [9.678, 7.114, 7.441], [4.676, 0.488, 17.29], [6.959, 2.951, 12.176], [9.866, 4.404, 7.601], [3.102, 8.436, 9.091], [9.237, 9.527, 12.079], [4.779, 7.23, 7.275], [6.358, 0.833, 6.422], [8.837, 0.305, 11.188], [8.28, 4.0, 5.592], [10.03, 7.358, 5.878], [0.396, 3.266, 5.493], [7.738, 0.859, 7.32], [6.304, 4.587, 10.03], [0.888, 8.255, 5.752], [6.811, 3.658, 6.183], [9.598, 6.631, 10.64], [4.647, 9.212, 10.97], [4.859, 0.7, 7.138], [0.075, 4.267, 9.02], [6.096, 7.207, 12.116], [7.209, 0.41, 11.501], [3.263, 0.778, 7.572], [5.835, 3.423, 9.052], [2.976, 4.755, 10.75], [3.914, 7.117, 8.618], [10.159, 9.804, 7.456], [6.183, 1.722, 11.454], [6.037, 6.415, 6.633], [4.265, 3.652, 8.599], [1.415, 2.395, 11.625], [5.942, 2.023, 9.873], [1.588, 3.741, 8.811], [3.292, 5.418, 12.212], [0.844, 1.93, 6.298], [7.196, 6.24, 7.791], [6.655, 10.052, 5.44], [10.175, 5.834, 5.312], [2.144, 9.874, 11.218], [9.861, 3.298, 10.105], [2.39, 1.992, 6.861], [3.45, 7.052, 12.043], [3.265, 9.72, 10.113], [7.415, 8.677, 5.835], [0.036, 7.118, 11.863], [9.476, 1.559, 12.003], [3.35, 0.581, 9.199], [9.21, 0.554, 7.967], [8.287, 7.394, 8.21], [1.603, 1.861, 15.777], [6.299, 2.237, 5.577], [8.869, 8.301, 5.19], [4.792, 7.618, 11.254], [10.222, 1.77, 7.498], [2.968, 7.869, 15.016], [4.867, 1.335, 12.267], [4.498, 7.77, 15.544], [7.6, 8.695, 7.477], [9.085, 0.386, 9.591], [2.43, 9.941, 7.102], [10.393, 2.846, 11.58], [5.388, 5.865, 19.718], [3.763, 5.022, 17.418], [2.474, 6.398, 19.75], [5.847, 9.871, 23.486], [6.609, 4.956, 11.905], [8.351, 7.307, 14.174], [2.349, 9.874, 23.488], [9.558, 5.073, 15.277], [9.238, 0.664, 19.94], [9.627, 5.833, 13.348], [9.555, 5.916, 19.832], [4.094, 7.469, 21.484], [9.307, 3.07, 18.813], [7.612, 10.773, 18.022], [4.092, 3.471, 23.06], [9.346, 7.432, 23.445], [0.596, 10.193, 21.675], [2.346, 4.619, 23.498], [4.705, 4.703, 12.609], [5.843, 2.178, 23.431], [5.346, 6.462, 15.117], [2.346, 0.808, 21.955], [0.588, 2.223, 21.475], [5.848, 0.809, 21.958], [4.092, 2.218, 21.475], [2.168, 0.641, 14.828], [9.347, 0.813, 21.961], [9.347, 9.876, 23.493], [6.21, 8.499, 19.19], [4.097, 10.191, 21.669], [7.596, 2.222, 21.479], [4.098, 8.725, 23.065], [0.678, 2.241, 19.184], [7.71, 1.983, 19.284], [0.593, 3.471, 23.065], [3.553, 4.517, 19.228], [5.841, 4.62, 23.488], [0.445, 7.137, 19.319], [7.902, 9.457, 19.581], [7.237, 5.925, 15.377], [7.599, 8.725, 23.066], [5.996, 0.744, 19.929], [5.844, 6.059, 21.964], [2.344, 6.06, 21.971], [4.41, 7.68, 19.188], [0.356, 7.087, 14.482], [0.596, 8.727, 23.07], [9.344, 2.18, 23.436], [5.357, 9.103, 15.108], [2.815, 2.981, 15.57], [0.262, 2.561, 15.277], [9.346, 6.062, 21.972], [7.599, 7.471, 21.483], [9.569, 7.959, 15.866], [1.417, 1.396, 17.355], [3.998, 2.656, 18.699], [7.597, 4.945, 21.678], [7.6, 10.194, 21.673], [2.189, 1.034, 19.906], [2.346, 7.432, 23.441], [8.04, 9.451, 15.476], [2.342, 2.178, 23.426], [0.595, 4.946, 21.683], [5.849, 7.429, 23.436], [6.49, 10.366, 16.358], [8.035, 6.925, 16.938], [4.091, 4.942, 21.673], [7.594, 3.473, 23.065], [9.343, 4.622, 23.497], [4.093, 0.729, 19.202], [3.245, 9.302, 19.067], [0.592, 7.474, 21.487], [2.254, 9.466, 16.775], [1.183, 9.003, 13.144], [7.622, 4.895, 13.691], [8.597, 2.886, 14.607], [0.278, 9.467, 15.723], [0.035, 5.746, 9.684], [5.027, 3.02, 16.633], [7.054, 4.252, 16.337], [10.045, 3.921, 12.745], [7.133, 9.066, 13.233], [6.485, 3.342, 18.692], [3.061, 2.402, 13.036], [4.309, 7.805, 17.178], [2.244, 4.978, 13.341], [0.64, 7.197, 17.323], [1.659, 5.326, 15.753], [1.625, 3.893, 19.09], [6.64, 1.521, 15.417], [9.547, 8.553, 19.148], [7.607, 5.323, 18.665]]}, "run_times": ["melt and quench of 2 cells with the learned potential PET-MAD, 64 runs (164 atoms): 1,995 to 6,386 s each on 4 vCPUs (AMD EPYC, Intel Xeon).", "r²SCAN relaxation, 128 runs (164 atoms): 280 to 3,078 s each on 16 vCPUs (AMD EPYC, Intel Xeon).", "HSE06 single point, 4 runs (164 atoms): 790 to 1,304 s each on 16 vCPUs (AMD EPYC, Intel Xeon)."]}